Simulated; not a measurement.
{"formula": "Pd5Pt4", "space_group": "I4/mmm", "property": "optical response and colour of a metal", "method": {"name": "r²SCAN", "program": "dft", "known_error": "In our tests on 21 metals, its reflectance near 633 nm missed the measured one by 4 percentage points in the median, but by 19 to 28 in copper, TiN and AuAl₂, and in an earlier test by 38 in VN."}, "notes": ["The spectrum is that of independent particles, without local fields or spin–orbit coupling. The free electrons' damping isn't calculated, but taken as 0.1 eV. The transitions between bands are smeared by 0.1 eV, and their lifetimes, which would smooth peaks and dips, are left out.", "A reflectance is a flat surface's at normal incidence, and the colour is that of its mirror reflection in daylight. They and ε are means over polarisations. The film is free-standing and has that mean ε, and the sunlight is AM1.5G. The sphere is far smaller than the wavelength, and a value for a range is a mean over photon energy.", "The lowest plasmon is taken as the first energy at which ε₁ rises through zero with an ε₂ under 2, or under 5 if that zero is sharp. The strongest peak of energy loss can lie far higher. Over 8 eV ε₁ often grazes zero, so the plasmon can be many eV wide, and another zero could have counted. Its energy hasn't been tested against measurement."], "structure": {"cell": {"a": 9.976, "c": 2.753}, "sites": [["Pd", "2a", 0, 0, 0], ["Pd", "8h", 0.3341, 0.3341, 0], ["Pt", "8i", 0.3317, 0, 0]], "relaxed_in": "r²SCAN", "starting_structure": "a calculated one from the Alexandria database"}, "values": {"unscreened_plasma_energy_of_free_electrons_eV": 7.98, "least_unscreened_plasma_energy_over_polarisations_eV": 7.73, "polarisation_of_plasmon_and_onset": "none, as they are those of the mean ε", "lowest_plasmon_eV": 22.32, "interband_onset_eV": null, "reflectance_percent": {"450 nm": 70, "550 nm": 78, "633 nm": 80, "650 nm": 80}, "permittivity_at_633_nm": {"ε1": -23, "ε2": 17}, "interband_ε2": {"0.5 eV": 85, "0.75 eV": 46, "1 eV": 34, "1.25 eV": 27, "1.5 eV": 22, "2 eV": 16, "3 eV": 9.0, "5 eV": 4.6}, "plasmonic_quality_−ε1/ε2_at_633_nm": 1.4, "colour_CIELAB": {"L*": 91, "a*": -1, "b*": 6, "C*": 6}, "sunlight_absorbed_by_an_opaque_piece_percent": 18, "daylight_through_a_10_nm_film_percent": 22, "width_of_hyperbolic_range_eV": 0.0, "absorption_of_a_small_sphere_in_water_um2_per_um3": {"400 to 700 nm": 13, "700 to 1350 nm": 1.8}, "mean_interband_ε2_from_800_to_2500_nm": 38}, "ground_state": {"method": "r²SCAN", "program": "dft", "energy_above_hull_meV_per_atom": 52, "magnetic_order": "none"}, "notes_on_the_results": {"notes": ["The free electrons' plasma energy is 7.98 eV (7.7 across c and 8.5 along c). The mean ε₁ first rises through zero at 7.66 eV, but with an ε₂ of 2.9 that is too damped to count as a plasmon. With such a loss a zero counts only if its width is under a fifth of its energy, and this one's width is 7.28 eV. The lowest zero that is sharp, or has little loss, is the plasmon at 22.32 eV.", "The mean ε₂ of the transitions between bands is already over 1 at 0.3 eV, the lowest energy that is looked at, so no onset is given. A clear window, in which it stays under 1 just above the plasmon, is looked for only where the plasmon lies under 5 eV.", "The absorption of a small sphere of it in water has no strong, clear peak between 0.5 and 5 eV, but rises to 109 μm² per μm³ by 5 eV. The sphere's plasmon needs ε₁ near −3.5 and a small ε₂.", "From 7.52 eV to 7.95 eV, ε₁ is negative for one polarisation and positive for another. But to count as hyperbolic it has to be larger in size than ε₂ in both, and no such range is 0.05 eV wide. Within that stretch it comes nearest at 7.72 eV, where ε is 0.17 + 2.7i across c and −0.19 + 3.0i along c."]}, "run_times": {"this_property": ["r²SCAN single point with independent-particle optics (9 atoms, 648 k-points, 173 bands, k·p interpolation between the k-points): 4.0 min on 4 vCPUs (AMD EPYC)."]}}